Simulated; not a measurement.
{"formula": "Y3Mg3PdCu2", "space_group": "P-62m", "property": "plasma frequency and Fermi velocity", "method": {"name": "r²SCAN", "program": "The DFT code and BoltzTraP2 26.3.1", "known_error": "In our tests on 28 metals, its plasma frequencies missed the measured ones by 13% in the median and were mostly too high, most of all in the magnets Fe and FeSn, at 1.7 and 2.6 times the measured."}, "notes": ["BoltzTraP2 interpolated the bands from 612 irreducible k-points. The sums over the Fermi surface are at 300 K, without spin–orbit coupling. The plasma frequency is Drude's, unscreened. All electrons are taken to have one mean free path λ, which isn't calculated. Correlations that make electrons heavier are left out."], "structure": {"cell": {"a": 7.428, "c": 4.053}, "sites": [["Y", "3f", 0.4135, 0, 0], ["Mg", "3g", 0.7571, 0, 0.5], ["Pd", "1a", 0, 0, 0], ["Cu", "2d", "1/3", "2/3", 0.5]], "relaxed_in": "r²SCAN", "starting_structure": "a calculated one from the Open Quantum Materials Database"}, "values": {"plasma_frequency_eV": 3.69, "rms_fermi_velocity_1e5_m_per_s": 3.47, "resistivity_times_mean_free_path_1e-16_ohm_m2": 14.3, "lowest_plasma_frequency_eV": 3.15, "highest_plasma_frequency_eV": 4.58, "resistivity_times_mean_free_path_along_best_axis_1e-16_ohm_m2": 9.03, "resistivity_times_mean_free_path_along_worst_axis_1e-16_ohm_m2": 20.2}, "ground_state": {"method": "r²SCAN", "program": "dft", "energy_above_hull_meV_per_atom": 18, "magnetic_order": "none"}, "notes_on_the_results": {"notes": ["The plasma frequency is 3.15 eV in the ab plane and 4.58 along c, with a root mean square of 3.69. On their own k-mesh, these sums have 0.93 states per eV and atom at the Fermi level.", "The resistivity times λ is 20.2 × 10⁻¹⁶ Ω m² in the ab plane and 9.03 along c, with a harmonic mean of 14.3."]}, "run_times": {"this_property": ["r²SCAN single point with band energies, 2 runs (9 atoms, 270 k-points): 43 s (bands at 56 k-points) and 55 s (bands at 108 k-points) on 4 vCPUs (Intel Xeon).", "r²SCAN single point with band energies, 5 runs (9 atoms, 270 k-points): from 16 s (bands at 240 k-points) to 28 s (bands at 612 k-points) on 16 vCPUs (AMD EPYC), summing to 1.8 min.", "BoltzTraP2, band interpolation and Boltzmann transport, 4 runs (9 atoms, 6 bands): from 3 s (56 irreducible k-points) to 9 s (612 irreducible k-points) on 4 vCPUs (AMD EPYC), summing to 19 s.", "Together these used 37 vCPU-minutes."]}}